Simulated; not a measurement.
{"formula": "PtSc6Se5", "space_group": "C2/m", "property": "orbital make-up of the electronic states", "method": {"name": "r²SCAN, with Löwdin's projections of the states", "program": "our DFT code", "known_error": "In our tests on 61 crystals, our DFT code and VASP agreed within 0.05 eV on a centre and 1 point on a share nine times in ten, but another choice of orbitals often changes a share by 10 to 60% of itself, and typically moves a centre by 0.1 eV, or by 0.3 for an early metal's d and 0.7 for a metal's p."}, "notes": ["Our DFT code projects the states on free atoms' orbitals, made orthogonal by Löwdin's method, and our own script averages over energy, so counts and shares are approximate.", "A shell's centre is the mean energy of the middle 80% of its filled states, over all its element's atoms, and its marks are the means around their 10% and 90% points. Its count includes its share of the bonds, so a formally empty shell has one too.", "Energies are from the Fermi level, and states are counted down to −12 eV, or −17 for Sc 3d and Se 4p. A shell may have gaps between its marks, so its centre is a mean and needn't be a level. Weight in a distant band can pull a mark far out, and the centre too.", "Densities of states are of both spins, and are converged to about 5%, except beside narrow peaks and in dips. Those at the Fermi level are averaged over about 0.1 eV, so beside a steep edge they take in its tail.", "The rest of the states lies in shells that aren't named, such as most elements' outer s, or in no orbital, as between the atoms. Most metals' empty p shells aren't projected on, so their neighbours' counts and shares take in part of that weight.", "The d shell of Sc is wide enough to take in part of the neighbours' states, so its weight in the filled states and at the Fermi level can be too high.", "These states are calculated without spin–orbit coupling, which would split Pt 5d and Se 4p."], "values": {"filled_shells": {"Pt 5d": {"electrons_per_atom": 8.8, "centre_eV": -3.99, "lower_mark_eV": -4.8, "upper_mark_eV": -3.3}, "Sc 3d": {"electrons_per_atom": 1.9, "centre_eV": -2.88, "lower_mark_eV": -7.6, "upper_mark_eV": -0.3}, "Se 4p": {"electrons_per_atom": 4.8, "centre_eV": -4.76, "lower_mark_eV": -6.2, "upper_mark_eV": -3.4}}, "states_at_the_fermi_level_per_eV_per_atom": 0.25, "mean_states_per_eV_per_atom_in_ranges_from_the_fermi_level": {"−1.5 to 0 eV": 0.33, "−0.3 to 0 eV": 0.49, "0 to 0.3 eV": 0.25, "0 to 1.5 eV": 0.75}, "shares_at_the_fermi_level_percent": {"Sc 3d": 78, "Se 4p": 6, "Pt 5d": 3, "the rest": 14}, "states_at_the_fermi_level_per_eV_per_atom_of_its_element": {"Pt 5d": 0.08, "Sc 3d": 0.4, "Se 4p": 0.036}}, "structure": {"cell": {"a": 6.741, "b": 11.674, "c": 6.734, "beta": 109.53}, "sites": [["Pt", "2a", 0, 0, 0], ["Sc", "4i", 0.2358, 0, 0.7602], ["Sc", "8j", 0.2356, 0.1578, 0.2366], ["Se", "2d", 0, 0.5, 0.5], ["Se", "4g", 0, 0.3343, 0], ["Se", "4h", 0, 0.1738, 0.5]], "relaxed_in": "r²SCAN", "starting_structure": "a calculated one from the Alexandria database"}, "ground_state": {"method": "r²SCAN", "program": "our DFT code", "energy_above_hull_meV_per_atom": 2, "magnetic_order": "none"}, "notes_on_the_results": {"notes": ["Within 1.5 eV of the Fermi level the density of states, per eV and atom and averaged over about 0.1 eV, is highest (1.64) at the upper end of that range. Unaveraged, it is under 0.002, as in a gap or a very light band, from about −2.98 to −0.88 eV."]}, "run_times": {"this_property": ["Our DFT code, r²SCAN single point with density of states (12 atoms, 294 k-points, 1,584-point k-mesh for the density of states): 65 s on 16 vCPUs (AMD EPYC)."]}}